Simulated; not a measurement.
{"formula": "NaVO2F2", "space_group": "P2_1", "property": "electric field gradients and quadrupole couplings", "method": {"name": "r²SCAN", "program": "dft", "known_error": "In our tests on 74 crystals, 83 quadrupole couplings of various elements lay typically 10% from the measured ones, and within 25% four times in five, though small ones can be far off."}, "notes": ["The gradients are for atoms at rest. Vzz is the tensor's principal value of largest size. A coupling is the size of eQVzz/h, for the isotope's tabulated quadrupole moment Q (Stone, IAEA, INDC(NDS)-0833, 2021). A site's number counts its element's sites in the structure's order.", "The remaining notes are on the crystal's structure and ground state.", "In a chromate or an alkali metal's vanadate, the gap in r²SCAN can be too wide, as four were by 15 to 23% in our tests."], "caution": "Some of these results are doubtful; see the notes after them.", "structure": {"cell": {"a": 6.38, "b": 3.532, "c": 7.151, "beta": 109.55}, "sites": [["Na", "2a", 0.1294, 0, 0.2143], ["V", "2a", 0.3638, 0.0394, 0.7854], ["O", "2a", 0.2162, 0.0427, 0.5582], ["O", "2a", 0.4065, 0.5116, 0.8598], ["F", "2a", 0.1237, 0.9988, 0.8873], ["F", "2a", 0.3587, 0.4985, 0.2423]], "relaxed_in": "r²SCAN", "starting_structure": "a measured one from the Crystallography Open Database"}, "values": {"sites": {"Na": {"Vzz_1e21_V_per_m2": -0.44, "asymmetry": 0.99, "isotope": "23Na", "quadrupole_coupling_size_MHz": 1.11, "highest_NQR_line_MHz": 0.642}, "V": {"Vzz_1e21_V_per_m2": -4.74, "asymmetry": 0.88, "isotope": "51V", "quadrupole_coupling_size_MHz": 5.96, "highest_NQR_line_MHz": 1.17}, "O1": {"Vzz_1e21_V_per_m2": 1.69, "asymmetry": 0.61, "isotope": "17O", "quadrupole_coupling_size_MHz": 1.05, "highest_NQR_line_MHz": 0.296}, "O2": {"Vzz_1e21_V_per_m2": -4.08, "asymmetry": 0.86, "isotope": "17O", "quadrupole_coupling_size_MHz": 2.53, "highest_NQR_line_MHz": 0.684}, "F1": {"Vzz_1e21_V_per_m2": 8.32, "asymmetry": 0.05}, "F2": {"Vzz_1e21_V_per_m2": 8.75, "asymmetry": 0.23}}}, "ground_state": {"method": "r²SCAN", "program": "dft", "energy_above_hull_meV_per_atom": 0, "magnetic_order": "none"}, "notes_on_the_results": {"notes": ["Where the asymmetry is near 1, Vzz's sign and axis say little."]}, "run_times": {"this_property": ["r²SCAN single point with electric field gradients (12 atoms, 270 k-points): 34 s on 4 vCPUs (AMD EPYC)."]}}